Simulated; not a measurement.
{"formula": "K3La2ErSe6", "space_group": "C2/m", "property": "band gap", "method": {"name": "HSE06, without phonons or spin–orbit coupling", "program": "our DFT code", "known_error": "In our tests on six semiconductors with 4f electrons in the core, HSE06's gap was narrower than the measured one, mostly an edge of absorption, by 0.35 eV on average and by up to 0.6."}, "notes": ["Real 4f levels can lie within the gap, and absorb light below it.", "Coordinates of k are in the reciprocal axes of the conventional cell.", "The remaining notes are on the crystal's structure and ground state.", "Er is calculated as trivalent, with its 4f electrons held in the core, so their moment and levels are left out. Its PAW file is pslibrary's, regenerated with an added f projector that was set by agreement with VASP."], "structure": {"cell": {"a": 7.485, "b": 12.966, "c": 7.949, "beta": 108.33}, "sites": [["K", "2a", 0, 0, 0], ["K", "4g", 0, 0.3312, 0], ["La", "4h", 0, 0.1663, 0.5], ["Er", "2d", 0, 0.5, 0.5], ["Se", "4i", 0.252, 0, 0.7123], ["Se", "8j", 0.2302, 0.3404, 0.712]], "relaxed_in": "r²SCAN+rVV10", "starting_structure": "a calculated one from the Alexandria database"}, "values": {"band_gap_eV": 2.91, "gap_type": "indirect", "valence_top_at": "Γ", "conduction_bottom_at": "zone-boundary point k = (0, 1, 0)", "least_direct_gap_eV": 3.23, "least_direct_gap_at": "zone-boundary point k = (0.5, 0.5, −0.5)"}, "ground_state": {"method": "r²SCAN+rVV10", "program": "our DFT code", "energy_above_hull_meV_per_atom": 9, "band_gap_eV": 2.49, "magnetic_order_without_4f_moments": "none"}, "run_times": {"this_property": ["Our DFT code, HSE06 single point with band energies (12 atoms, 3×3×3 k-mesh, bands at 5 k-points): 3.7 min on 16 vCPUs (Intel Xeon)."]}}